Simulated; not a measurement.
{"material": "amorphous Ti₀.₉Si₀.₁O₂ on 3C-SiC", "family": "amorphous insulators on silicon, germanium and other cubic channels", "design": {"channel": "3C-SiC", "host": "Ti", "guest": "Si", "share": 0.1, "nitrogen": 0}, "what": "one periodic stack of amorphous Ti₀.₉Si₀.₁O₂ and 3C-SiC(001), with two interfaces", "formula": "Ti25C60O76Si73", "method": "A stack is periodic, with two abrupt interfaces on 3C-SiC(001), and has no native oxide, interlayer, hydrogen or fixed charge. Both of the channel's faces end in Si. The insulator has just enough extra anions to take the electrons of the faces' cut bonds. The insulator was melted and quenched between the faces by the learned potential PET-MAD, with every mass set to 25 u, under restraints that keep the channel whole, its back bonds free of anions, the anions apart and the film unpolarised. Then r²SCAN relaxed it for up to about eight steps at one k-point, with the channel's inner planes held, and lined up the two sides by the potentials at their atoms. The insulator's edges are medians over 6 cells of the glass alone, which PET-MAD quenched and r²SCAN relaxed. They are from PBE0 with 1/ε∞ of exact exchange, in one snapshot of PET-MAD's zero-point and 300 K vibrations. The channel's edges are HSE06's at r²SCAN's lattice, with the valence edge raised as spin–orbit coupling raises r²SCAN's. The code is our DFT code, but for the channel's lattice and spin–orbit shift and the glass's ε∞, which are VASP's.", "check_against_measurements": {"summary": "This method failed its check, against internal photoemission from one group on 12 channels and photoemission from seven groups on silicon. Between channels, a change in the insulator's conduction edge over the channel's valence edge was 0.68 eV off (root mean square), where 0.5 was allowed and predicting no change gives 0.70. A change of insulator was 0.69 eV off for electrons, against 0.64, and 0.87 for holes, against 0.92. Without silica, both were about twice as far off as predicting no change. Against internal photoemission, the conduction edges of insulators other than silica lay 0.5 eV too low on silicon, on average, and 0.5 eV too high on germanium. Barriers for holes were 0.7 eV too high on average, and Al₂O₃'s and HfO₂'s on silicon 0.9 to 2.3 eV too high. Nine of the alloy channels weren't compared, SiGe among them. The channel's gap, which the barrier for electrons subtracts, is unchecked, as are the density, the permittivity and the bonds.", "properties": {}}, "caveats": ["The potential feels no long-range field, and it sets where the ions near the interface end up, and so the interface's dipole. Melting eight pairs again in r²SCAN moved their mean barriers by up to 0.7 eV, and the standard errors leave that out.", "A stack has a gap if r²SCAN gives it over 0.3 eV at its one k-point. The others are averaged in, and the mean is unsound if they are the majority.", "By our own rule, a cell is partly crystallised if its cations' strongest Bragg peak is over half a perfect crystal's. Glassy ones have 0.15 to 0.4 of it, and some lie between.", "The hybrid's gaps of these glasses can miss those of real films by about 2 eV either way. Silica's is 9.9 eV against a measured 8.9 (Afanas'ev and Stesmans, 2000)."], "this_stack": {"electron_barrier_ev": 1.275, "hole_barrier_ev": 1.504, "r2scan_gap_at_one_k_point_ev": 2.336}, "mean_of_all_stacks": {"electron_barrier_ev": 0.934, "hole_barrier_ev": 1.845, "percent_with_a_gap": 100.0}, "partly_crystallised": false, "strongest_bragg_peak_of_the_cations": 0.255, "mean_atom_of_the_channel_faces": {"bonds_to_insulator_anions": 2.05, "bonds_to_insulator_cations": 0.0, "bonds_along_the_face": 0.0, "share_with_under_four_bonds": 0.0}, "largest_force_left_ev_angstrom": 0.333, "quench_ps": 13.8, "structure_from_learned_potential": {"lattice_angstrom": [[8.708, 4.354, 0.0], [-4.354, 8.708, 0.0], [0.0, 0.0, 30.113]], "sites_fractional": [["Si", 0.0042, 0.995, 0.4264], ["Si", 0.2947, 0.1083, 0.4411], ["Si", 0.1672, 0.3947, 0.4362], ["Si", 0.5319, 0.5012, 0.4402], ["Si", 0.364, 0.8028, 0.4396], ["Si", 0.7208, 0.9015, 0.4354], ["Si", 0.6046, 0.199, 0.4303], ["Si", 0.887, 0.2933, 0.4298], ["Si", 0.8101, 0.6015, 0.4288], ["Si", 0.0882, 0.6943, 0.4297], ["C", 0.2452, 0.2519, 0.4007], ["C", 0.3422, 0.9527, 0.4003], ["C", 0.4477, 0.6506, 0.4055], ["C", 0.5518, 0.3533, 0.3982], ["C", 0.6535, 0.0437, 0.398], ["C", 0.751, 0.7532, 0.3969], ["C", 0.8484, 0.4472, 0.3949], ["C", 0.9476, 0.1473, 0.3948], ["C", 0.0487, 0.8447, 0.3934], ["C", 0.1429, 0.5439, 0.3968], ["Si", 0.1014, 0.2003, 0.3613], ["Si", 0.2016, 0.9006, 0.3609], ["Si", 0.2998, 0.5969, 0.3639], ["Si", 0.3971, 0.302, 0.3633], ["Si", 0.4961, 0.9971, 0.3634], ["Si", 0.5959, 0.7017, 0.3635], ["Si", 0.6977, 0.4002, 0.3603], ["Si", 0.7984, 0.0974, 0.36], ["Si", 0.898, 0.7997, 0.3593], ["Si", 0.9983, 0.4977, 0.3598], ["C", 0.15, 0.05, 0.3253], ["C", 0.45, 0.15, 0.3253], ["C", 0.35, 0.45, 0.3253], ["C", 0.65, 0.55, 0.3253], ["C", 0.55, 0.85, 0.3253], ["C", 0.85, 0.95, 0.3253], ["C", 0.75, 0.25, 0.3253], ["C", 0.05, 0.35, 0.3253], ["C", 0.95, 0.65, 0.3253], ["C", 0.25, 0.75, 0.3253], ["Si", 0.0, 0.0, 0.2892], ["Si", 0.3, 0.1, 0.2892], ["Si", 0.2, 0.4, 0.2892], ["Si", 0.5, 0.5, 0.2892], ["Si", 0.4, 0.8, 0.2892], ["Si", 0.7, 0.9, 0.2892], ["Si", 0.6, 0.2, 0.2892], ["Si", 0.9, 0.3, 0.2892], ["Si", 0.8, 0.6, 0.2892], ["Si", 0.1, 0.7, 0.2892], ["C", 0.25, 0.25, 0.253], ["C", 0.35, 0.95, 0.253], ["C", 0.45, 0.65, 0.253], ["C", 0.55, 0.35, 0.253], ["C", 0.65, 0.05, 0.253], ["C", 0.75, 0.75, 0.253], ["C", 0.85, 0.45, 0.253], ["C", 0.95, 0.15, 0.253], ["C", 0.05, 0.85, 0.253], ["C", 0.15, 0.55, 0.253], ["Si", 0.1, 0.2, 0.2169], ["Si", 0.2, 0.9, 0.2169], ["Si", 0.3, 0.6, 0.2169], ["Si", 0.4, 0.3, 0.2169], ["Si", 0.5, 1.0, 0.2169], ["Si", 0.6, 0.7, 0.2169], ["Si", 0.7, 0.4, 0.2169], ["Si", 0.8, 0.1, 0.2169], ["Si", 0.9, 0.8, 0.2169], ["Si", 1.0, 0.5, 0.2169], ["C", 0.15, 0.05, 0.1807], ["C", 0.45, 0.15, 0.1807], ["C", 0.35, 0.45, 0.1807], ["C", 0.65, 0.55, 0.1807], ["C", 0.55, 0.85, 0.1807], ["C", 0.85, 0.95, 0.1807], ["C", 0.75, 0.25, 0.1807], ["C", 0.05, 0.35, 0.1807], ["C", 0.95, 0.65, 0.1807], ["C", 0.25, 0.75, 0.1807], ["Si", 0.0, 0.0, 0.1446], ["Si", 0.3, 0.1, 0.1446], ["Si", 0.2, 0.4, 0.1446], ["Si", 0.5, 0.5, 0.1446], ["Si", 0.4, 0.8, 0.1446], ["Si", 0.7, 0.9, 0.1446], ["Si", 0.6, 0.2, 0.1446], ["Si", 0.9, 0.3, 0.1446], ["Si", 0.8, 0.6, 0.1446], ["Si", 0.1, 0.7, 0.1446], ["C", 0.25, 0.25, 0.1084], ["C", 0.35, 0.95, 0.1084], ["C", 0.45, 0.65, 0.1084], ["C", 0.55, 0.35, 0.1084], ["C", 0.65, 0.05, 0.1084], ["C", 0.75, 0.75, 0.1084], ["C", 0.85, 0.45, 0.1084], ["C", 0.95, 0.15, 0.1084], ["C", 0.05, 0.85, 0.1084], ["C", 0.15, 0.55, 0.1084], ["Si", 0.0977, 0.202, 0.0737], ["Si", 0.2005, 0.9028, 0.0717], ["Si", 0.3008, 0.6063, 0.0715], ["Si", 0.398, 0.3032, 0.0744], ["Si", 0.502, 0.0029, 0.0716], ["Si", 0.5987, 0.702, 0.0712], ["Si", 0.6993, 0.3962, 0.0731], ["Si", 0.7981, 0.0952, 0.0718], ["Si", 0.9008, 0.7973, 0.0728], ["Si", 0.0009, 0.4994, 0.0733], ["C", 0.145, 0.0551, 0.0377], ["C", 0.4457, 0.1572, 0.0383], ["C", 0.3464, 0.4511, 0.0388], ["C", 0.6477, 0.5462, 0.0373], ["C", 0.5557, 0.857, 0.0315], ["C", 0.8503, 0.9435, 0.0355], ["C", 0.7462, 0.2434, 0.0356], ["C", 0.0476, 0.3498, 0.0375], ["C", 0.9526, 0.6473, 0.0369], ["C", 0.2558, 0.7589, 0.0317], ["Si", 0.9991, 0.001, 0.0017], ["Si", 0.2899, 0.1231, 0.0041], ["Si", 0.1956, 0.4078, 0.0031], ["Si", 0.4966, 0.4886, 0.0034], ["Si", 0.4006, 0.8466, 0.9942], ["Si", 0.7213, 0.869, 0.9951], ["Si", 0.5874, 0.2103, 0.0006], ["Si", 0.9002, 0.2925, 0.0023], ["Si", 0.8049, 0.5786, 0.0035], ["Si", 0.0993, 0.7024, 0.0], ["O", 0.3289, 0.5669, 0.8283], ["O", 0.4857, 0.0681, 0.8644], ["O", 0.666, 0.8734, 0.4863], ["Ti", 0.109, 0.1088, 0.5277], ["O", 0.9865, 0.0267, 0.7938], ["O", 0.6794, 0.5632, 0.4586], ["O", 0.9353, 0.0502, 0.5305], ["O", 0.327, 0.9878, 0.9758], ["O", 0.0241, 0.1197, 0.6513], ["O", 0.6176, 0.6161, 0.7177], ["O", 0.7858, 0.7967, 0.7639], ["Ti", 0.1473, 0.7909, 0.5636], ["O", 0.4701, 0.1789, 0.539], ["O", 0.5834, 0.3412, 0.6854], ["Ti", 0.6697, 0.8785, 0.8034], ["O", 0.4265, 0.5845, 0.967], ["Si", 0.4092, 0.933, 0.7367], ["Ti", 0.9735, 0.4238, 0.7884], ["O", 0.4697, 0.1402, 0.4561], ["O", 0.6192, 0.6589, 0.803], ["O", 0.0528, 0.3981, 0.6503], ["O", 0.3771, 0.7791, 0.7167], ["Ti", 0.5045, 0.5393, 0.8352], ["O", 0.7241, 0.8785, 0.8644], ["O", 0.302, 0.3977, 0.5687], ["Ti", 0.8312, 0.8956, 0.5296], ["O", 0.5002, 0.9105, 0.7813], ["O", 0.9974, 0.7244, 0.8846], ["O", 0.787, 0.2819, 0.6089], ["Ti", 0.4428, 0.2618, 0.7144], ["O", 0.7142, 0.0695, 0.8005], ["O", 0.747, 0.2457, 0.4574], ["Ti", 0.7132, 0.7294, 0.631], ["O", 0.852, 0.4373, 0.9766], ["O", 0.5506, 0.3553, 0.9769], ["Ti", 0.0174, 0.7514, 0.6742], ["O", 0.7251, 0.1595, 0.8788], ["O", 0.915, 0.2825, 0.8234], ["Ti", 0.8773, 0.1116, 0.837], ["O", 0.3015, 0.6756, 0.566], ["Si", 0.4229, 0.675, 0.9217], ["O", 0.8373, 0.7793, 0.6728], ["O", 0.7946, 0.5523, 0.6314], ["O", 0.0208, 0.3363, 0.4588], ["O", 0.4646, 0.92, 0.5744], ["O", 0.2941, 0.5507, 0.6515], ["Ti", 0.8919, 0.8588, 0.9008], ["O", 0.5393, 0.5958, 0.6362], ["O", 0.2479, 0.4478, 0.4785], ["O", 0.5826, 0.105, 0.96], ["O", 0.0613, 0.5198, 0.8294], ["O", 0.7606, 0.9369, 0.9466], ["Ti", 0.6252, 0.2068, 0.5758], ["O", 0.7583, 0.7121, 0.9749], ["O", 0.133, 0.0302, 0.4582], ["Ti", 0.6246, 0.0329, 0.9049], ["O", 0.5371, 0.6164, 0.8888], ["O", 0.8732, 0.9457, 0.4557], ["O", 0.4698, 0.049, 0.7027], ["O", 0.5534, 0.1374, 0.6243], ["Ti", 0.1649, 0.6584, 0.851], ["Ti", 0.4391, 0.6122, 0.6949], ["Ti", 0.563, 0.1852, 0.8237], ["O", 0.9886, 0.7861, 0.5311], ["O", 0.259, 0.0057, 0.7494], ["O", 0.0829, 0.6111, 0.708], ["O", 0.575, 0.8445, 0.6536], ["O", 0.1432, 0.5509, 0.9771], ["Ti", 0.1012, 0.9138, 0.769], ["O", 0.469, 0.2191, 0.7724], ["Si", 0.719, 0.6406, 0.7587], ["Ti", 0.1733, 0.0679, 0.6821], ["O", 0.2704, 0.6907, 0.9031], ["O", 0.9484, 0.6465, 0.456], ["Ti", 0.1665, 0.4439, 0.6965], ["O", 0.1559, 0.7885, 0.8081], ["O", 0.2582, 0.1879, 0.4918], ["O", 0.9517, 0.1481, 0.9767], ["O", 0.2754, 0.9731, 0.6458], ["Ti", 0.3605, 0.3378, 0.5163], ["Ti", 0.3793, 0.5407, 0.5976], ["O", 0.0621, 0.9063, 0.7077], ["O", 0.218, 0.7405, 0.4595], ["Ti", 0.4664, 0.9748, 0.6346], ["O", 0.5656, 0.3636, 0.8391], ["O", 0.1932, 0.9706, 0.5552], ["O", 0.2645, 0.2392, 0.6889], ["O", 0.0402, 0.8516, 0.9734], ["O", 0.4139, 0.8768, 0.4845], ["O", 0.968, 0.0137, 0.8825], ["O", 0.4965, 0.4319, 0.4877], ["O", 0.4733, 0.8183, 0.9447], ["O", 0.0843, 0.3619, 0.7454], ["Ti", 0.9794, 0.2662, 0.6169], ["Ti", 0.514, 0.9895, 0.5231], ["O", 0.5617, 0.3998, 0.5845], ["O", 0.0771, 0.2484, 0.5666], ["O", 0.7605, 0.8096, 0.5792], ["O", 0.6888, 0.053, 0.5451], ["O", 0.8285, 0.5203, 0.7649], ["Ti", 0.6646, 0.4265, 0.6352], ["O", 0.2452, 0.2648, 0.9768], ["O", 0.3651, 0.4616, 0.7247], ["O", 0.0803, 0.7659, 0.6187]]}, "structure_after_r2scan": {"lattice_angstrom": [[8.708, 4.354, 0.0], [-4.354, 8.708, 0.0], [0.0, 0.0, 30.113]], "sites_fractional": [["Si", 0.0082, 0.9986, 0.4267], ["Si", 0.3016, 0.1117, 0.4395], ["Si", 0.169, 0.3979, 0.4377], ["Si", 0.5296, 0.4969, 0.4394], ["Si", 0.3665, 0.8005, 0.4384], ["Si", 0.7244, 0.901, 0.4358], ["Si", 0.6084, 0.1967, 0.4301], ["Si", 0.8894, 0.2944, 0.4292], ["Si", 0.8084, 0.6001, 0.4296], ["Si", 0.0876, 0.6955, 0.43], ["C", 0.2486, 0.2556, 0.4006], ["C", 0.3448, 0.9526, 0.4], ["C", 0.4479, 0.6482, 0.4051], ["C", 0.5525, 0.3506, 0.398], ["C", 0.6568, 0.0423, 0.3979], ["C", 0.7523, 0.7526, 0.3974], ["C", 0.849, 0.448, 0.395], ["C", 0.9502, 0.1486, 0.3946], ["C", 0.049, 0.8468, 0.394], ["C", 0.1435, 0.5449, 0.3975], ["Si", 0.1033, 0.2019, 0.3614], ["Si", 0.202, 0.9006, 0.361], ["Si", 0.2996, 0.5968, 0.3639], ["Si", 0.3986, 0.3023, 0.363], ["Si", 0.4983, 0.9971, 0.3632], ["Si", 0.5969, 0.7011, 0.3637], ["Si", 0.6985, 0.4, 0.3604], ["Si", 0.8005, 0.0973, 0.3601], ["Si", 0.8987, 0.8003, 0.3597], ["Si", 0.999, 0.4981, 0.3602], ["C", 0.15, 0.05, 0.3253], ["C", 0.45, 0.15, 0.3253], ["C", 0.35, 0.45, 0.3253], ["C", 0.65, 0.55, 0.3253], ["C", 0.55, 0.85, 0.3253], ["C", 0.85, 0.95, 0.3253], ["C", 0.75, 0.25, 0.3253], ["C", 0.05, 0.35, 0.3253], ["C", 0.95, 0.65, 0.3253], ["C", 0.25, 0.75, 0.3253], ["Si", 0.0, 0.0, 0.2892], ["Si", 0.3, 0.1, 0.2892], ["Si", 0.2, 0.4, 0.2892], ["Si", 0.5, 0.5, 0.2892], ["Si", 0.4, 0.8, 0.2892], ["Si", 0.7, 0.9, 0.2892], ["Si", 0.6, 0.2, 0.2892], ["Si", 0.9, 0.3, 0.2892], ["Si", 0.8, 0.6, 0.2892], ["Si", 0.1, 0.7, 0.2892], ["C", 0.25, 0.25, 0.253], ["C", 0.35, 0.95, 0.253], ["C", 0.45, 0.65, 0.253], ["C", 0.55, 0.35, 0.253], ["C", 0.65, 0.05, 0.253], ["C", 0.75, 0.75, 0.253], ["C", 0.85, 0.45, 0.253], ["C", 0.95, 0.15, 0.253], ["C", 0.05, 0.85, 0.253], ["C", 0.15, 0.55, 0.253], ["Si", 0.1, 0.2, 0.2169], ["Si", 0.2, 0.9, 0.2169], ["Si", 0.3, 0.6, 0.2169], ["Si", 0.4, 0.3, 0.2169], ["Si", 0.5, 1.0, 0.2169], ["Si", 0.6, 0.7, 0.2169], ["Si", 0.7, 0.4, 0.2169], ["Si", 0.8, 0.1, 0.2169], ["Si", 0.9, 0.8, 0.2169], ["Si", 1.0, 0.5, 0.2169], ["C", 0.15, 0.05, 0.1807], ["C", 0.45, 0.15, 0.1807], ["C", 0.35, 0.45, 0.1807], ["C", 0.65, 0.55, 0.1807], ["C", 0.55, 0.85, 0.1807], ["C", 0.85, 0.95, 0.1807], ["C", 0.75, 0.25, 0.1807], ["C", 0.05, 0.35, 0.1807], ["C", 0.95, 0.65, 0.1807], ["C", 0.25, 0.75, 0.1807], ["Si", 0.0, 0.0, 0.1446], ["Si", 0.3, 0.1, 0.1446], ["Si", 0.2, 0.4, 0.1446], ["Si", 0.5, 0.5, 0.1446], ["Si", 0.4, 0.8, 0.1446], ["Si", 0.7, 0.9, 0.1446], ["Si", 0.6, 0.2, 0.1446], ["Si", 0.9, 0.3, 0.1446], ["Si", 0.8, 0.6, 0.1446], ["Si", 0.1, 0.7, 0.1446], ["C", 0.25, 0.25, 0.1084], ["C", 0.35, 0.95, 0.1084], ["C", 0.45, 0.65, 0.1084], ["C", 0.55, 0.35, 0.1084], ["C", 0.65, 0.05, 0.1084], ["C", 0.75, 0.75, 0.1084], ["C", 0.85, 0.45, 0.1084], ["C", 0.95, 0.15, 0.1084], ["C", 0.05, 0.85, 0.1084], ["C", 0.15, 0.55, 0.1084], ["Si", 0.0981, 0.2021, 0.0733], ["Si", 0.201, 0.903, 0.0715], ["Si", 0.3015, 0.6056, 0.0712], ["Si", 0.3988, 0.3029, 0.0737], ["Si", 0.5025, 0.0029, 0.0715], ["Si", 0.5996, 0.7023, 0.0709], ["Si", 0.6992, 0.3965, 0.0731], ["Si", 0.7988, 0.0955, 0.0717], ["Si", 0.9006, 0.7979, 0.0724], ["Si", 0.0013, 0.4999, 0.0731], ["C", 0.1464, 0.0552, 0.0371], ["C", 0.4476, 0.1561, 0.0374], ["C", 0.348, 0.4519, 0.0378], ["C", 0.6481, 0.5458, 0.0372], ["C", 0.5582, 0.8581, 0.0319], ["C", 0.8512, 0.9443, 0.0349], ["C", 0.7479, 0.2446, 0.0361], ["C", 0.0489, 0.3509, 0.0372], ["C", 0.9535, 0.6481, 0.0365], ["C", 0.2571, 0.7594, 0.0313], ["Si", 0.9992, 0.0037, 0.0017], ["Si", 0.2916, 0.1225, 0.0032], ["Si", 0.197, 0.4076, 0.0024], ["Si", 0.4996, 0.4868, 0.0026], ["Si", 0.4042, 0.8481, 0.9948], ["Si", 0.7237, 0.8716, 0.9931], ["Si", 0.5926, 0.2085, 0.0007], ["Si", 0.9005, 0.2948, 0.0025], ["Si", 0.8043, 0.5799, 0.0035], ["Si", 0.1013, 0.7011, 0.9999], ["O", 0.379, 0.5824, 0.8252], ["O", 0.5424, 0.0925, 0.8606], ["O", 0.6727, 0.8666, 0.4865], ["Ti", 0.1302, 0.1183, 0.5252], ["O", 0.0403, 0.0332, 0.7977], ["O", 0.6758, 0.5579, 0.4586], ["O", 0.9535, 0.0754, 0.5355], ["O", 0.33, 0.9874, 0.9749], ["O", 0.0993, 0.1542, 0.6518], ["O", 0.6807, 0.641, 0.7132], ["O", 0.846, 0.8117, 0.7633], ["Ti", 0.162, 0.8102, 0.5588], ["O", 0.4621, 0.1845, 0.5424], ["O", 0.6434, 0.3596, 0.6767], ["Ti", 0.7363, 0.9088, 0.8013], ["O", 0.4386, 0.5773, 0.9631], ["Si", 0.4678, 0.9649, 0.7377], ["Ti", 0.0243, 0.438, 0.7856], ["O", 0.478, 0.1297, 0.4568], ["O", 0.6651, 0.6816, 0.8], ["O", 0.1446, 0.4376, 0.6449], ["O", 0.4325, 0.8082, 0.7216], ["Ti", 0.5548, 0.563, 0.8342], ["O", 0.7849, 0.9091, 0.8615], ["O", 0.3798, 0.4294, 0.5771], ["Ti", 0.8471, 0.9207, 0.5276], ["O", 0.566, 0.9489, 0.7807], ["O", 0.0422, 0.7508, 0.8779], ["O", 0.8836, 0.3113, 0.6187], ["Ti", 0.504, 0.3081, 0.711], ["O", 0.7783, 0.1001, 0.7994], ["O", 0.7496, 0.2481, 0.4563], ["Ti", 0.7576, 0.7482, 0.6297], ["O", 0.8524, 0.4386, 0.9767], ["O", 0.5522, 0.3515, 0.9768], ["Ti", 0.0579, 0.7901, 0.6729], ["O", 0.7794, 0.1842, 0.8804], ["O", 0.9834, 0.2935, 0.8227], ["Ti", 0.9353, 0.1288, 0.8403], ["O", 0.3101, 0.694, 0.5578], ["Si", 0.4494, 0.6798, 0.9214], ["O", 0.8774, 0.8195, 0.6704], ["O", 0.8501, 0.5845, 0.6264], ["O", 0.0227, 0.3347, 0.4587], ["O", 0.5053, 0.9207, 0.5733], ["O", 0.3426, 0.631, 0.6517], ["Ti", 0.9439, 0.8757, 0.903], ["O", 0.5896, 0.6045, 0.6265], ["O", 0.2324, 0.4571, 0.4837], ["O", 0.6067, 0.1048, 0.9595], ["O", 0.1059, 0.5381, 0.8264], ["O", 0.7795, 0.933, 0.9443], ["Ti", 0.6301, 0.2154, 0.5645], ["O", 0.7562, 0.7123, 0.9752], ["O", 0.1386, 0.035, 0.4583], ["Ti", 0.673, 0.0567, 0.9034], ["O", 0.5726, 0.6402, 0.8885], ["O", 0.876, 0.9547, 0.4568], ["O", 0.5207, 0.0679, 0.6989], ["O", 0.6271, 0.1374, 0.6186], ["Ti", 0.2117, 0.6757, 0.8461], ["Ti", 0.5047, 0.6655, 0.6883], ["Ti", 0.6231, 0.2123, 0.8211], ["O", 0.0017, 0.8071, 0.5275], ["O", 0.3191, 0.0397, 0.7513], ["O", 0.1224, 0.6459, 0.7056], ["O", 0.5946, 0.8355, 0.655], ["O", 0.1461, 0.5517, 0.9762], ["Ti", 0.1623, 0.94, 0.7679], ["O", 0.5413, 0.2525, 0.768], ["Si", 0.7707, 0.6592, 0.7577], ["Ti", 0.2464, 0.0979, 0.6817], ["O", 0.3002, 0.6964, 0.9001], ["O", 0.9475, 0.6471, 0.4562], ["Ti", 0.2292, 0.4917, 0.6959], ["O", 0.2181, 0.8033, 0.802], ["O", 0.27, 0.1991, 0.4882], ["O", 0.9512, 0.1505, 0.977], ["O", 0.332, 0.0061, 0.6397], ["Ti", 0.3454, 0.3548, 0.5211], ["Ti", 0.4124, 0.5971, 0.5967], ["O", 0.124, 0.9384, 0.7065], ["O", 0.2194, 0.7427, 0.4587], ["Ti", 0.5197, 0.9918, 0.6331], ["O", 0.6222, 0.3885, 0.8392], ["O", 0.2268, 0.983, 0.55], ["O", 0.331, 0.2693, 0.6871], ["O", 0.0425, 0.8525, 0.9716], ["O", 0.4214, 0.8683, 0.4839], ["O", 0.019, 0.0346, 0.8882], ["O", 0.4819, 0.4219, 0.4853], ["O", 0.4862, 0.8198, 0.9474], ["O", 0.144, 0.3972, 0.7421], ["Ti", 0.0662, 0.2988, 0.6157], ["Ti", 0.5209, 0.9859, 0.5193], ["O", 0.6708, 0.3957, 0.572], ["O", 0.1529, 0.2726, 0.5603], ["O", 0.7836, 0.845, 0.5795], ["O", 0.6972, 0.0747, 0.5293], ["O", 0.8725, 0.5316, 0.7651], ["Ti", 0.7411, 0.4335, 0.6272], ["O", 0.2454, 0.2643, 0.9763], ["O", 0.4282, 0.4969, 0.7164], ["O", 0.1106, 0.8004, 0.6162]]}, "definitions": "The barrier for holes is the channel's valence edge less the insulator's, and that for electrons is the insulator's conduction edge less the channel's. By our own rule, the glass's valence edge passes over one filled level for every 20 anions, which in oxides usually puts it 0.2 to 0.7 eV under the highest, and with nitrogen can put it further. Its conduction edge passes over up to as many empty levels that are spread over fewer than ten atoms.", "run_times": ["r²SCAN and HSE06 on the channel's crystal in our DFT code (8 atoms): 9 s on 16 vCPUs (AMD EPYC).", "melt, quench and vibrations of the glass with PET-MAD, 6 runs (108 atoms): 3,238 to 3,544 s each on 4 vCPUs (AMD EPYC).", "r²SCAN relaxation of the glass in our DFT code, 6 runs (108 atoms): 211 to 749 s each on 16 vCPUs (AMD EPYC, Intel Xeon).", "levels of the glass in our DFT code, once with HSE06 and twice with dielectric-dependent PBE0, 6 runs (108 atoms): 334 to 877 s each on 16 vCPUs (AMD EPYC, Intel Xeon).", "melt and quench of the insulator on the channel with PET-MAD, 10 runs (234 atoms): 900 to 1,662 s each on 16 vCPUs (AMD EPYC, Intel Xeon).", "r²SCAN relaxation of the stack in our DFT code, 10 runs (234 atoms): 97 to 421 s each on 16 vCPUs (AMD EPYC, Intel Xeon)."]}